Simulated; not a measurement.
{"formula": "PdSeO3", "space_group": "C2/m", "property": "electronic permittivity and Born charges", "method": {"name": "HSE06 perturbation theory, with the ions held, on the structure from r²SCAN+rVV10", "program": "dft", "known_error": "In our tests of HSE06 on 19 crystals without moments, the electronic permittivity was typically 2% from the measured one, and at worst 35% too low."}, "notes": ["The indices and the reflectance, at normal incidence, hold well below the gap and above the vibrations, and the polarisability is by Clausius and Mossotti's relation. A single permittivity is a mean over directions, and the single index and the reflectance follow from the mean electronic permittivity. The principal indices are listed lowest first, and the birefringence is their spread.", "Tensors have x along a and y in the plane of a and b, and a Born tensor is that of the atom at its site's listed position, with a row for each direction of the field. An element's sites are numbered in the structure's order.", "The structure's stability wasn't tested in HSE06."], "caution": "Some of these results are doubtful; see the notes after them.", "values": {"electronic_permittivity": 4.18, "refractive_index": 2.05, "principal_refractive_indices": [1.901, 2.035, 2.191], "birefringence": 0.29, "reflectance_below_the_gap": 0.118, "electronic_polarisability_Å3_per_formula_unit": 8.93, "electronic_permittivity_tensor": [[4.06, 0, -0.19], [0, 4.8, 0], [-0.19, 0, 3.7]], "born_charges_e": [{"site": "Pd", "mean": 1.59, "tensor": [[1.3, 1.09, -0.79], [0.86, 1.88, -0.09], [-0.47, 0.23, 1.58]]}, {"site": "Se", "mean": 2.95, "tensor": [[3.11, 0, 0.83], [0, 3.5, 0], [0.35, 0, 2.23]]}, {"site": "O1", "mean": -1.47, "tensor": [[-1.55, 0, -1.38], [0, -1.81, 0], [-0.36, 0, -1.05]]}, {"site": "O2", "mean": -1.53, "tensor": [[-1.43, -0.67, 0.67], [-0.97, -1.79, 0.93], [0.24, 0.15, -1.38]]}]}, "structure": {"cell": {"a": 6.582, "b": 7.082, "c": 7.017, "beta": 117.35}, "sites": [["Pd", "4e", 0.25, 0.25, 0], ["Se", "4i", 0.1691, 0, 0.3556], ["O", "4i", 0.1136, 0, 0.8655], ["O", "8j", 0.2244, 0.3083, 0.7096]], "relaxed_in": "r²SCAN+rVV10", "starting_structure": "a calculated one from the Materials Project"}, "ground_state": {"method": "r²SCAN+rVV10", "program": "dft", "energy_above_hull_meV_per_atom": 7, "magnetic_order": "none"}, "notes_on_the_results": {"notes": ["Light that passes straight through the layers has indices of 2.012 and 2.191, which differ by 0.179.", "Where the gap without exact exchange is narrow or closed, as it is here, HSE06's electronic permittivity can be far off.", "The remaining notes are on the crystal's structure and ground state.", "In our tests on compounds of Rh, Ir, Pd, Pt or Au with oxygen or a halogen, so narrow a gap in r²SCAN+rVV10 was typically 45 to 65% narrower than HSE06's, which may itself be too wide."]}, "run_times": {"this_property": ["HSE06 single point (10 atoms, 63 k-points): 16 s on 16 vCPUs (AMD EPYC).", "HSE06 DFPT permittivity and Born charges with their ground state (10 atoms, 63 k-points): 11 min on 16 vCPUs (AMD EPYC).", "Together these used 3.0 vCPU-hours."]}}